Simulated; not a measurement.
{"formula": "Mg5Hg3", "space_group": "P6_3/mcm", "property": "Bader charges", "method": {"name": "r²SCAN, with Bader's analysis of the density", "program": "our DFT code", "known_error": "In our tests on over 100 crystals, our DFT code's and VASP's mean charges of an element differed by 0.01 e in the median, and by about 0.3 e at most, in perchlorates, where our DFT code's match a calculation with all the electrons."}, "notes": ["Sites are numbered by element in the order of the structure's list, and are given only where an element's atoms differ by 0.05 e or more.", "A Bader charge is not an oxidation state: in a salt it's usually smaller, and in an alloy it also counts how the atoms share the space.", "Our own script averages the atoms' charges, and gives any maximum of the density on a bond between two like atoms of a non-metal or metalloid to those atoms.", "Electrons between the atoms, as in an electride, count as an atom's unless the density has a maximum there.", "The values leave out spin–orbit coupling."], "caution": "The crystal's structure or ground state is in some doubt; see the notes after the results.", "values": {"mean_charges_e": {"Mg": 1.49, "Hg": -2.49}, "charges_of_unlike_sites_e": {"Mg1": 1.53, "Mg2": 1.47}, "mean_basin_volumes_Å3": {"Mg": 8.0, "Hg": 44.2}}, "structure": {"cell": {"a": 8.218, "c": 5.898}, "sites": [["Mg", "4d", "1/3", "2/3", 0], ["Mg", "6g", 0.2584, 0, 0.25], ["Hg", "6g", 0.6145, 0, 0.25]], "relaxed_in": "r²SCAN", "starting_structure": "a measured one from the Crystallography Open Database"}, "ground_state": {"method": "r²SCAN", "program": "our DFT code", "energy_above_hull_meV_per_atom": 0, "magnetic_order": "none"}, "notes_on_the_results": {"notes": ["The remaining notes are on the crystal's structure and ground state.", "Learned potentials relaxed some other structures of this formula and put them higher, and DFT didn't calculate them, so one may still be lower."]}, "run_times": {"this_property": ["Our DFT code, r²SCAN single point with Bader charges (16 atoms, 324 k-points): 38 s on 4 vCPUs (AMD EPYC)."]}}